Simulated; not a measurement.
{"material": "amorphous B₀.₇Al₀.₃O₁.₅ on Si", "family": "amorphous insulators on silicon, germanium and other cubic channels", "design": {"channel": "Si", "host": "B", "guest": "Al", "share": 0.3, "nitrogen": 0}, "what": "one periodic stack of amorphous B₀.₇Al₀.₃O₁.₅ and Si(001), with two interfaces", "formula": "Al17B39O100Si88", "method": "A stack is periodic, with two abrupt interfaces on Si(001), and has no native oxide, interlayer, hydrogen or fixed charge. The insulator has just enough extra anions to take the electrons of the faces' cut bonds. The insulator was melted and quenched between the faces by the learned potential PET-MAD, with every mass set to 25 u, under restraints that keep the channel whole, its back bonds free of anions, the anions apart and the film unpolarised. Then r²SCAN relaxed it for up to about eight steps at one k-point, with the channel's inner planes held, and lined up the two sides by the potentials at their atoms. The insulator's edges are medians over 6 cells of the glass alone, which PET-MAD quenched and r²SCAN relaxed. They are from PBE0 with 1/ε∞ of exact exchange, in one snapshot of PET-MAD's zero-point and 300 K vibrations. The channel's edges are HSE06's at r²SCAN's lattice, with the valence edge raised as spin–orbit coupling raises r²SCAN's. The code is our DFT code, but for the channel's lattice and spin–orbit shift and the glass's ε∞, which are VASP's.", "check_against_measurements": {"summary": "This method failed its check, against internal photoemission from one group on 12 channels and photoemission from seven groups on silicon. Between channels, a change in the insulator's conduction edge over the channel's valence edge was 0.68 eV off (root mean square), where 0.5 was allowed and predicting no change gives 0.70. A change of insulator was 0.69 eV off for electrons, against 0.64, and 0.87 for holes, against 0.92. Without silica, both were about twice as far off as predicting no change. Against internal photoemission, the conduction edges of insulators other than silica lay 0.5 eV too low on silicon, on average, and 0.5 eV too high on germanium. Barriers for holes were 0.7 eV too high on average, and Al₂O₃'s and HfO₂'s on silicon 0.9 to 2.3 eV too high. Nine of the alloy channels weren't compared, SiGe among them. The channel's gap, which the barrier for electrons subtracts, is unchecked, as are the density, the permittivity and the bonds.", "properties": {}}, "caveats": ["The potential feels no long-range field, and it sets where the ions near the interface end up, and so the interface's dipole. Melting eight pairs again in r²SCAN moved their mean barriers by up to 0.7 eV, and the standard errors leave that out.", "A stack has a gap if r²SCAN gives it over 0.3 eV at its one k-point. The others are averaged in, and the mean is unsound if they are the majority.", "By our own rule, a cell is partly crystallised if its cations' strongest Bragg peak is over half a perfect crystal's. Glassy ones have 0.15 to 0.4 of it, and some lie between.", "The hybrid's gaps of these glasses can miss those of real films by about 2 eV either way. Silica's is 9.9 eV against a measured 8.9 (Afanas'ev and Stesmans, 2000)."], "this_stack": {"electron_barrier_ev": 1.925, "hole_barrier_ev": 6.207, "r2scan_gap_at_one_k_point_ev": 1.171}, "mean_of_all_stacks": {"electron_barrier_ev": 2.557, "hole_barrier_ev": 5.57, "percent_with_a_gap": 90.0}, "partly_crystallised": false, "strongest_bragg_peak_of_the_cations": 0.149, "mean_atom_of_the_channel_faces": {"bonds_to_insulator_anions": 2.0, "bonds_to_insulator_cations": 0.0, "bonds_along_the_face": 0.0, "share_with_under_four_bonds": 0.0}, "largest_force_left_ev_angstrom": 0.257, "quench_ps": 14.4, "structure_from_learned_potential": {"lattice_angstrom": [[10.88, 0.0, 0.0], [0.0, 10.88, 0.0], [0.0, 0.0, 31.647]], "sites_fractional": [["Si", 0.9913, 0.9856, 0.4319], ["Si", 0.2778, 0.2658, 0.4357], ["Si", 0.0286, 0.5204, 0.427], ["Si", 0.228, 0.7396, 0.4251], ["Si", 0.5274, 0.0222, 0.4304], ["Si", 0.7205, 0.2419, 0.4291], ["Si", 0.4919, 0.4668, 0.4309], ["Si", 0.7779, 0.784, 0.4297], ["Si", 0.1346, 0.37, 0.3891], ["Si", 0.3774, 0.1253, 0.3888], ["Si", 0.1218, 0.8803, 0.3836], ["Si", 0.3857, 0.6255, 0.3913], ["Si", 0.6182, 0.3694, 0.3813], ["Si", 0.8787, 0.133, 0.3914], ["Si", 0.6307, 0.8802, 0.387], ["Si", 0.8736, 0.6255, 0.3889], ["Si", 0.0027, 0.2518, 0.3458], ["Si", 0.2528, 0.0036, 0.3442], ["Si", 0.9971, 0.7487, 0.3433], ["Si", 0.2557, 0.5023, 0.3458], ["Si", 0.4943, 0.2443, 0.3416], ["Si", 0.7562, 0.0069, 0.3449], ["Si", 0.5035, 0.751, 0.3457], ["Si", 0.7497, 0.5014, 0.3445], ["Si", 0.125, 0.125, 0.3008], ["Si", 0.375, 0.375, 0.3008], ["Si", 0.125, 0.625, 0.3008], ["Si", 0.375, 0.875, 0.3008], ["Si", 0.625, 0.125, 0.3008], ["Si", 0.875, 0.375, 0.3008], ["Si", 0.625, 0.625, 0.3008], ["Si", 0.875, 0.875, 0.3008], ["Si", 0.0, 0.0, 0.2578], ["Si", 0.25, 0.25, 0.2578], ["Si", 0.0, 0.5, 0.2578], ["Si", 0.25, 0.75, 0.2578], ["Si", 0.5, 0.0, 0.2578], ["Si", 0.75, 0.25, 0.2578], ["Si", 0.5, 0.5, 0.2578], ["Si", 0.75, 0.75, 0.2578], ["Si", 0.125, 0.375, 0.2149], ["Si", 0.375, 0.125, 0.2149], ["Si", 0.125, 0.875, 0.2149], ["Si", 0.375, 0.625, 0.2149], ["Si", 0.625, 0.375, 0.2149], ["Si", 0.875, 0.125, 0.2149], ["Si", 0.625, 0.875, 0.2149], ["Si", 0.875, 0.625, 0.2149], ["Si", 0.0, 0.25, 0.1719], ["Si", 0.25, 0.0, 0.1719], ["Si", 0.0, 0.75, 0.1719], ["Si", 0.25, 0.5, 0.1719], ["Si", 0.5, 0.25, 0.1719], ["Si", 0.75, 0.0, 0.1719], ["Si", 0.5, 0.75, 0.1719], ["Si", 0.75, 0.5, 0.1719], ["Si", 0.125, 0.125, 0.1289], ["Si", 0.375, 0.375, 0.1289], ["Si", 0.125, 0.625, 0.1289], ["Si", 0.375, 0.875, 0.1289], ["Si", 0.625, 0.125, 0.1289], ["Si", 0.875, 0.375, 0.1289], ["Si", 0.625, 0.625, 0.1289], ["Si", 0.875, 0.875, 0.1289], ["Si", 0.9973, 0.0029, 0.0878], ["Si", 0.2488, 0.252, 0.0862], ["Si", 0.9992, 0.4991, 0.0848], ["Si", 0.25, 0.7498, 0.0861], ["Si", 0.5003, 0.0007, 0.0855], ["Si", 0.7497, 0.2514, 0.0845], ["Si", 0.4993, 0.4995, 0.0863], ["Si", 0.7497, 0.7509, 0.0866], ["Si", 0.1213, 0.3714, 0.0415], ["Si", 0.3807, 0.1326, 0.044], ["Si", 0.1247, 0.8807, 0.0466], ["Si", 0.373, 0.6232, 0.0434], ["Si", 0.6239, 0.3777, 0.0421], ["Si", 0.875, 0.1225, 0.0426], ["Si", 0.6221, 0.8719, 0.0433], ["Si", 0.8762, 0.6292, 0.0433], ["Si", 0.025, 0.2167, 0.9998], ["Si", 0.2391, 0.0201, 0.0059], ["Si", 0.9836, 0.7774, 0.0037], ["Si", 0.2668, 0.4793, 0.0014], ["Si", 0.4798, 0.2753, 0.998], ["Si", 0.7689, 0.974, 0.0023], ["Si", 0.5159, 0.7274, 0.0008], ["Si", 0.7274, 0.5284, 0.0026], ["O", 0.5307, 0.5316, 0.6534], ["O", 0.7363, 0.4717, 0.5241], ["B", 0.7461, 0.4057, 0.6146], ["O", 0.6086, 0.3081, 0.8882], ["O", 0.5274, 0.234, 0.9522], ["B", 0.9595, 0.1973, 0.9159], ["B", 0.6746, 0.2112, 0.6409], ["Al", 0.2861, 0.8861, 0.6713], ["O", 0.1457, 0.3947, 0.9006], ["O", 0.6912, 0.2491, 0.6809], ["B", 0.0985, 0.2691, 0.713], ["B", 0.111, 0.0359, 0.7242], ["B", 0.4201, 0.4765, 0.6622], ["Al", 0.4777, 0.0092, 0.5272], ["B", 0.7847, 0.6916, 0.5067], ["O", 0.6587, 0.7038, 0.6353], ["O", 0.364, 0.4953, 0.863], ["B", 0.1445, 0.3256, 0.7876], ["O", 0.873, 0.8145, 0.6578], ["O", 0.8534, 0.4285, 0.6324], ["Al", 0.721, 0.1298, 0.7151], ["O", 0.257, 0.7178, 0.6646], ["B", 0.7845, 0.3393, 0.7782], ["O", 0.594, 0.9416, 0.9014], ["O", 0.0705, 0.143, 0.6981], ["O", 0.0477, 0.1223, 0.9016], ["B", 0.6552, 0.4013, 0.4941], ["Al", 0.9609, 0.0924, 0.5833], ["O", 0.7658, 0.8895, 0.5968], ["O", 0.7921, 0.469, 0.9619], ["Al", 0.1965, 0.6987, 0.786], ["O", 0.3906, 0.0627, 0.784], ["O", 0.7935, 0.4245, 0.7469], ["O", 0.6859, 0.2998, 0.609], ["B", 0.5238, 0.8496, 0.7193], ["O", 0.3789, 0.3749, 0.446], ["B", 0.7122, 0.5471, 0.555], ["B", 0.3904, 0.283, 0.6156], ["B", 0.9555, 0.1292, 0.6733], ["O", 0.027, 0.7788, 0.7856], ["O", 0.967, 0.1821, 0.6334], ["B", 0.5639, 0.9103, 0.8595], ["O", 0.6295, 0.1274, 0.442], ["B", 0.0316, 0.5147, 0.7932], ["O", 0.149, 0.8709, 0.535], ["O", 0.2388, 0.9343, 0.6186], ["B", 0.1863, 0.7826, 0.5074], ["B", 0.1278, 0.8128, 0.9357], ["Al", 0.9906, 0.3514, 0.6383], ["O", 0.7492, 0.0142, 0.761], ["B", 0.0683, 0.0007, 0.8907], ["O", 0.0935, 0.382, 0.599], ["Al", 0.6818, 0.8674, 0.7768], ["O", 0.2174, 0.6616, 0.7339], ["B", 0.8684, 0.8754, 0.6214], ["O", 0.5076, 0.8533, 0.7634], ["O", 0.1291, 0.6302, 0.434], ["O", 0.1318, 0.7066, 0.604], ["O", 0.6811, 0.5129, 0.5963], ["O", 0.8858, 0.8816, 0.4428], ["O", 0.2485, 0.7826, 0.9274], ["O", 0.2467, 0.8122, 0.4712], ["Al", 0.6835, 0.0456, 0.5782], ["O", 0.9853, 0.5028, 0.5491], ["O", 0.9961, 0.4727, 0.4751], ["O", 0.651, 0.9047, 0.8292], ["O", 0.5606, 0.1367, 0.5489], ["O", 0.9269, 0.5853, 0.7738], ["O", 0.806, 0.7663, 0.781], ["O", 0.3174, 0.9492, 0.9693], ["B", 0.1186, 0.4716, 0.9322], ["Al", 0.259, 0.0755, 0.5887], ["O", 0.8231, 0.104, 0.5602], ["B", 0.3396, 0.8373, 0.9505], ["O", 0.2027, 0.462, 0.542], ["O", 0.4473, 0.7765, 0.9581], ["O", 0.5569, 0.1219, 0.7328], ["B", 0.8341, 0.5397, 0.7417], ["O", 0.3866, 0.3637, 0.6492], ["Al", 0.7528, 0.3501, 0.8725], ["O", 0.8741, 0.8726, 0.99], ["O", 0.0509, 0.3582, 0.6897], ["O", 0.2348, 0.199, 0.4785], ["O", 0.7614, 0.3579, 0.8183], ["O", 0.852, 0.4601, 0.8914], ["O", 0.0718, 0.9663, 0.8507], ["B", 0.2417, 0.5732, 0.5293], ["O", 0.2109, 0.5242, 0.9569], ["O", 0.6498, 0.0936, 0.6302], ["O", 0.8548, 0.2126, 0.8881], ["O", 0.1362, 0.1197, 0.9889], ["O", 0.3656, 0.6074, 0.5347], ["O", 0.19, 0.9598, 0.7059], ["O", 0.0317, 0.3922, 0.7873], ["Al", 0.178, 0.0732, 0.5077], ["O", 0.1673, 0.2696, 0.7486], ["O", 0.9775, 0.9331, 0.605], ["O", 0.0011, 0.5005, 0.9455], ["O", 0.8022, 0.6155, 0.7112], ["Al", 0.3906, 0.9023, 0.8012], ["O", 0.8011, 0.0021, 0.89], ["O", 0.3206, 0.5929, 0.6081], ["O", 0.5654, 0.3358, 0.5179], ["O", 0.4805, 0.9689, 0.4749], ["B", 0.5299, 0.2632, 0.549], ["O", 0.7257, 0.6757, 0.548], ["B", 0.7967, 0.1054, 0.7855], ["O", 0.0591, 0.0266, 0.4745], ["O", 0.3265, 0.1774, 0.6214], ["O", 0.8442, 0.0996, 0.8243], ["Al", 0.7498, 0.7371, 0.681], ["O", 0.8615, 0.0757, 0.6905], ["O", 0.5172, 0.6547, 0.5866], ["B", 0.4725, 0.0966, 0.7581], ["B", 0.2766, 0.6304, 0.6996], ["Al", 0.643, 0.7861, 0.5838], ["Al", 0.2754, 0.3557, 0.8705], ["O", 0.6225, 0.6285, 0.987], ["B", 0.5061, 0.2733, 0.9099], ["B", 0.9612, 0.5406, 0.5088], ["O", 0.1124, 0.1032, 0.5624], ["B", 0.5884, 0.5985, 0.623], ["B", 0.0915, 0.4465, 0.5631], ["O", 0.7899, 0.2153, 0.7623], ["O", 0.0585, 0.0323, 0.7619], ["B", 0.6997, 0.9862, 0.9167], ["B", 0.4013, 0.6152, 0.575], ["O", 0.7196, 0.7496, 0.4772], ["O", 0.1622, 0.6609, 0.5167], ["O", 0.0609, 0.7382, 0.9617], ["O", 0.2202, 0.3146, 0.8201], ["O", 0.3739, 0.3791, 0.9912], ["O", 0.3456, 0.5304, 0.6929], ["B", 0.8306, 0.0991, 0.8664], ["O", 0.9004, 0.6516, 0.5018], ["O", 0.3226, 0.0407, 0.5389], ["O", 0.3513, 0.6595, 0.8076], ["O", 0.7413, 0.3269, 0.4699], ["O", 0.443, 0.8899, 0.8519], ["B", 0.9175, 0.721, 0.7809], ["O", 0.589, 0.4945, 0.4683], ["O", 0.0765, 0.9207, 0.9238], ["O", 0.5699, 0.9139, 0.5608], ["O", 0.957, 0.2511, 0.9543], ["B", 0.8843, 0.477, 0.9317], ["Al", 0.1164, 0.8584, 0.589], ["B", 0.3583, 0.577, 0.8354], ["O", 0.7107, 0.0206, 0.9579], ["B", 0.2323, 0.6695, 0.6236], ["O", 0.2381, 0.8575, 0.7944], ["O", 0.436, 0.8697, 0.6905], ["O", 0.4517, 0.3122, 0.5793], ["Al", 0.0914, 0.9244, 0.7998], ["O", 0.3905, 0.2706, 0.8945], ["O", 0.6503, 0.8295, 0.7136], ["O", 0.1198, 0.5779, 0.812]]}, "structure_after_r2scan": {"lattice_angstrom": [[10.88, 0.0, 0.0], [0.0, 10.88, 0.0], [0.0, 0.0, 31.647]], "sites_fractional": [["Si", 0.9876, 0.9833, 0.4307], ["Si", 0.2729, 0.2675, 0.4333], ["Si", 0.0219, 0.5212, 0.4252], ["Si", 0.2235, 0.7369, 0.4252], ["Si", 0.5227, 0.0211, 0.4288], ["Si", 0.7155, 0.2397, 0.4286], ["Si", 0.4868, 0.4659, 0.4292], ["Si", 0.7755, 0.7834, 0.4278], ["Si", 0.1298, 0.371, 0.3883], ["Si", 0.3735, 0.1249, 0.3884], ["Si", 0.1203, 0.8793, 0.3838], ["Si", 0.3834, 0.6268, 0.3917], ["Si", 0.6158, 0.3687, 0.3811], ["Si", 0.8765, 0.1337, 0.3921], ["Si", 0.6273, 0.8798, 0.3863], ["Si", 0.8693, 0.6255, 0.3877], ["Si", 0.0006, 0.2502, 0.3453], ["Si", 0.251, 0.0021, 0.3437], ["Si", 0.9965, 0.7481, 0.3429], ["Si", 0.2545, 0.5023, 0.3456], ["Si", 0.4931, 0.243, 0.3412], ["Si", 0.7554, 0.0067, 0.3448], ["Si", 0.5017, 0.7499, 0.3451], ["Si", 0.7475, 0.4995, 0.3436], ["Si", 0.125, 0.125, 0.3008], ["Si", 0.375, 0.375, 0.3008], ["Si", 0.125, 0.625, 0.3008], ["Si", 0.375, 0.875, 0.3008], ["Si", 0.625, 0.125, 0.3008], ["Si", 0.875, 0.375, 0.3008], ["Si", 0.625, 0.625, 0.3008], ["Si", 0.875, 0.875, 0.3008], ["Si", 0.0, 0.0, 0.2578], ["Si", 0.25, 0.25, 0.2578], ["Si", 0.0, 0.5, 0.2578], ["Si", 0.25, 0.75, 0.2578], ["Si", 0.5, 0.0, 0.2578], ["Si", 0.75, 0.25, 0.2578], ["Si", 0.5, 0.5, 0.2578], ["Si", 0.75, 0.75, 0.2578], ["Si", 0.125, 0.375, 0.2149], ["Si", 0.375, 0.125, 0.2149], ["Si", 0.125, 0.875, 0.2149], ["Si", 0.375, 0.625, 0.2149], ["Si", 0.625, 0.375, 0.2149], ["Si", 0.875, 0.125, 0.2149], ["Si", 0.625, 0.875, 0.2149], ["Si", 0.875, 0.625, 0.2149], ["Si", 0.0, 0.25, 0.1719], ["Si", 0.25, 0.0, 0.1719], ["Si", 0.0, 0.75, 0.1719], ["Si", 0.25, 0.5, 0.1719], ["Si", 0.5, 0.25, 0.1719], ["Si", 0.75, 0.0, 0.1719], ["Si", 0.5, 0.75, 0.1719], ["Si", 0.75, 0.5, 0.1719], ["Si", 0.125, 0.125, 0.1289], ["Si", 0.375, 0.375, 0.1289], ["Si", 0.125, 0.625, 0.1289], ["Si", 0.375, 0.875, 0.1289], ["Si", 0.625, 0.125, 0.1289], ["Si", 0.875, 0.375, 0.1289], ["Si", 0.625, 0.625, 0.1289], ["Si", 0.875, 0.875, 0.1289], ["Si", 0.9971, 0.0018, 0.0874], ["Si", 0.2502, 0.2502, 0.0856], ["Si", 1.0, 0.4987, 0.0845], ["Si", 0.2508, 0.7484, 0.086], ["Si", 0.5017, 0.9997, 0.0856], ["Si", 0.7493, 0.251, 0.0843], ["Si", 0.4998, 0.498, 0.0857], ["Si", 0.7527, 0.7484, 0.0867], ["Si", 0.1211, 0.3702, 0.0408], ["Si", 0.3832, 0.13, 0.0429], ["Si", 0.1251, 0.8785, 0.0463], ["Si", 0.3719, 0.6207, 0.0424], ["Si", 0.6248, 0.3765, 0.0406], ["Si", 0.8714, 0.1198, 0.0416], ["Si", 0.6241, 0.8689, 0.044], ["Si", 0.8786, 0.6286, 0.0417], ["Si", 0.0246, 0.2124, 0.0003], ["Si", 0.2385, 0.018, 0.0061], ["Si", 0.9854, 0.7789, 0.0022], ["Si", 0.2677, 0.4751, 0.0002], ["Si", 0.4799, 0.2736, 0.9968], ["Si", 0.7674, 0.9683, 0.0013], ["Si", 0.5192, 0.725, 0.0019], ["Si", 0.7288, 0.528, 0.0014], ["O", 0.5161, 0.522, 0.6514], ["O", 0.7291, 0.4726, 0.5233], ["B", 0.7368, 0.4062, 0.6115], ["O", 0.6184, 0.275, 0.8851], ["O", 0.525, 0.2295, 0.9504], ["B", 0.9565, 0.1637, 0.9191], ["B", 0.6729, 0.2126, 0.6384], ["Al", 0.2734, 0.8818, 0.6698], ["O", 0.1487, 0.3819, 0.8993], ["O", 0.6993, 0.2525, 0.6775], ["B", 0.0891, 0.2655, 0.7103], ["B", 0.098, 0.0321, 0.7219], ["B", 0.4056, 0.4699, 0.6621], ["Al", 0.4655, 0.0077, 0.5255], ["B", 0.7773, 0.6906, 0.5058], ["O", 0.644, 0.6983, 0.6348], ["O", 0.3581, 0.4908, 0.8607], ["B", 0.1415, 0.3226, 0.7852], ["O", 0.8587, 0.8091, 0.6577], ["O", 0.8446, 0.4293, 0.6287], ["Al", 0.7103, 0.1268, 0.7109], ["O", 0.2456, 0.7128, 0.6656], ["B", 0.7781, 0.3333, 0.7772], ["O", 0.5816, 0.9436, 0.8977], ["O", 0.0607, 0.1388, 0.695], ["O", 0.0273, 0.0619, 0.9162], ["B", 0.6461, 0.3988, 0.4934], ["Al", 0.9485, 0.0854, 0.5809], ["O", 0.7506, 0.8862, 0.5976], ["O", 0.7905, 0.4668, 0.9599], ["Al", 0.1933, 0.7119, 0.7889], ["O", 0.3651, 0.0776, 0.7681], ["O", 0.7932, 0.4174, 0.7455], ["O", 0.6799, 0.2981, 0.6056], ["B", 0.5076, 0.8476, 0.7171], ["O", 0.374, 0.3752, 0.445], ["B", 0.7008, 0.5479, 0.5534], ["B", 0.3763, 0.276, 0.6161], ["B", 0.9434, 0.1231, 0.6716], ["O", 0.0195, 0.7788, 0.7853], ["O", 0.9497, 0.1757, 0.6317], ["B", 0.5529, 0.9173, 0.8556], ["O", 0.625, 0.125, 0.4413], ["B", 0.0303, 0.5145, 0.7904], ["O", 0.1361, 0.8554, 0.5367], ["O", 0.2241, 0.927, 0.6175], ["B", 0.1764, 0.7716, 0.5081], ["B", 0.133, 0.7927, 0.9288], ["Al", 0.9777, 0.3452, 0.6356], ["O", 0.7173, 0.0098, 0.7589], ["B", 0.0412, 0.9721, 0.886], ["O", 0.0818, 0.3671, 0.5963], ["Al", 0.6652, 0.8561, 0.7751], ["O", 0.2428, 0.679, 0.7379], ["B", 0.8541, 0.8714, 0.6215], ["O", 0.4864, 0.8648, 0.7602], ["O", 0.1237, 0.6282, 0.4342], ["O", 0.1124, 0.6971, 0.6075], ["O", 0.6675, 0.5116, 0.5946], ["O", 0.8824, 0.8797, 0.4427], ["O", 0.2569, 0.7676, 0.9282], ["O", 0.2388, 0.8039, 0.4727], ["Al", 0.6696, 0.0427, 0.5771], ["O", 0.9762, 0.4913, 0.5471], ["O", 0.9824, 0.4733, 0.4729], ["O", 0.6357, 0.8663, 0.8287], ["O", 0.547, 0.135, 0.5487], ["O", 0.9237, 0.5842, 0.7708], ["O", 0.8008, 0.7667, 0.7757], ["O", 0.3023, 0.9471, 0.966], ["B", 0.1198, 0.4594, 0.9311], ["Al", 0.2449, 0.0681, 0.5871], ["O", 0.81, 0.0951, 0.5583], ["B", 0.3389, 0.8338, 0.9518], ["O", 0.1925, 0.447, 0.5396], ["O", 0.4514, 0.7849, 0.9605], ["O", 0.5411, 0.1212, 0.7193], ["B", 0.8299, 0.5337, 0.7399], ["O", 0.3674, 0.357, 0.65], ["Al", 0.7612, 0.3255, 0.8713], ["O", 0.8761, 0.8729, 0.9868], ["O", 0.0401, 0.3535, 0.6868], ["O", 0.2276, 0.2042, 0.477], ["O", 0.7664, 0.3546, 0.8173], ["O", 0.8561, 0.4361, 0.8908], ["O", 0.0119, 0.9975, 0.8451], ["B", 0.2312, 0.5597, 0.5281], ["O", 0.211, 0.5163, 0.9549], ["O", 0.6433, 0.0944, 0.6296], ["O", 0.8694, 0.1858, 0.8853], ["O", 0.1381, 0.1193, 0.989], ["O", 0.3549, 0.5931, 0.5345], ["O", 0.1793, 0.9559, 0.7048], ["O", 0.0302, 0.3922, 0.7847], ["Al", 0.1699, 0.081, 0.5055], ["O", 0.1587, 0.2655, 0.7456], ["O", 0.9634, 0.9273, 0.6046], ["O", 0.0024, 0.4888, 0.9441], ["O", 0.7933, 0.6068, 0.7093], ["Al", 0.3715, 0.9309, 0.7957], ["O", 0.7938, 0.9811, 0.8892], ["O", 0.3041, 0.5879, 0.6077], ["O", 0.5568, 0.3385, 0.5202], ["O", 0.4741, 0.9685, 0.4737], ["B", 0.5191, 0.2626, 0.5497], ["O", 0.712, 0.6764, 0.5469], ["B", 0.7579, 0.1012, 0.7848], ["O", 0.055, 0.022, 0.4742], ["O", 0.3142, 0.1687, 0.6204], ["O", 0.7828, 0.0969, 0.8254], ["Al", 0.7365, 0.7288, 0.6804], ["O", 0.853, 0.0668, 0.6903], ["O", 0.5012, 0.6519, 0.5866], ["B", 0.4518, 0.1037, 0.7432], ["B", 0.2786, 0.6343, 0.7015], ["Al", 0.6286, 0.7835, 0.5831], ["Al", 0.2772, 0.347, 0.8686], ["O", 0.6244, 0.6281, 0.985], ["B", 0.5109, 0.2575, 0.9073], ["B", 0.9516, 0.5377, 0.5077], ["O", 0.0999, 0.0996, 0.5609], ["B", 0.5732, 0.5938, 0.6219], ["B", 0.0809, 0.4333, 0.5604], ["O", 0.765, 0.2098, 0.7608], ["O", 0.0395, 0.0295, 0.7584], ["B", 0.6897, 0.9739, 0.9154], ["B", 0.3862, 0.6082, 0.5748], ["O", 0.7148, 0.7458, 0.4753], ["O", 0.1527, 0.6486, 0.5166], ["O", 0.0594, 0.7437, 0.9588], ["O", 0.2179, 0.3094, 0.8172], ["O", 0.3744, 0.3764, 0.9878], ["O", 0.3357, 0.5274, 0.6933], ["B", 0.8225, 0.078, 0.8654], ["O", 0.8943, 0.6522, 0.5044], ["O", 0.3096, 0.0375, 0.5373], ["O", 0.3366, 0.6842, 0.8186], ["O", 0.7306, 0.3205, 0.4711], ["O", 0.4368, 0.9468, 0.8438], ["B", 0.911, 0.72, 0.7781], ["O", 0.5803, 0.4908, 0.4683], ["O", 0.0855, 0.8603, 0.8961], ["O", 0.5564, 0.9127, 0.5606], ["O", 0.9579, 0.2385, 0.9528], ["B", 0.8853, 0.4627, 0.931], ["Al", 0.1008, 0.8466, 0.5895], ["B", 0.3467, 0.5881, 0.8407], ["O", 0.7004, 0.0055, 0.9566], ["B", 0.2165, 0.6616, 0.625], ["O", 0.2201, 0.876, 0.7969], ["O", 0.4264, 0.8678, 0.6861], ["O", 0.4415, 0.3087, 0.5811], ["Al", 0.0672, 0.9312, 0.7997], ["O", 0.3978, 0.2628, 0.8891], ["O", 0.6319, 0.8125, 0.714], ["O", 0.1188, 0.5791, 0.8079]]}, "definitions": "The barrier for holes is the channel's valence edge less the insulator's, and that for electrons is the insulator's conduction edge less the channel's. By our own rule, the glass's valence edge passes over one filled level for every 20 anions, which in oxides usually puts it 0.2 to 0.7 eV under the highest, and with nitrogen can put it further. Its conduction edge passes over up to as many empty levels that are spread over fewer than ten atoms.", "run_times": ["r²SCAN and HSE06 on the channel's crystal in our DFT code (8 atoms): 26 s on 16 vCPUs (Intel Xeon).", "melt, quench and vibrations of the glass with PET-MAD, 6 runs (125 atoms): 2,327 to 3,425 s each on 4 vCPUs (AMD EPYC).", "r²SCAN relaxation of the glass in our DFT code, 6 runs (125 atoms): 206 to 721 s each on 16 vCPUs (AMD EPYC, Intel Xeon).", "levels of the glass in our DFT code, once with HSE06 and twice with dielectric-dependent PBE0, 6 runs (125 atoms): 221 to 334 s each on 16 vCPUs (AMD EPYC).", "melt and quench of the insulator on the channel with PET-MAD, 10 runs (244 atoms): 514 to 1,695 s each on 16 vCPUs (AMD EPYC, Intel Xeon).", "r²SCAN relaxation of the stack in our DFT code, 10 runs (244 atoms): 116 to 311 s each on 16 vCPUs (AMD EPYC, Intel Xeon)."]}